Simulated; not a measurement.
{"formula": "TiCu4In", "space_group": "F-43m", "property": "orbital make-up of the electronic states", "method": {"name": "r²SCAN, with Löwdin's projections of the states", "program": "our DFT code", "known_error": "In our tests on 61 crystals, our DFT code and VASP agreed within 0.05 eV on a centre and 1 point on a share nine times in ten, but another choice of orbitals often changes a share by 10 to 60% of itself, and typically moves a centre by 0.1 eV, or by 0.3 for an early metal's d and 0.7 for a metal's p."}, "notes": ["Our DFT code projects the states on free atoms' orbitals, made orthogonal by Löwdin's method, and our own script averages over energy, so counts and shares are approximate.", "A shell's centre is the mean energy of the middle 80% of its filled states, over all its element's atoms, and its marks are the means around their 10% and 90% points. Its count includes its share of the bonds, so a formally empty shell has one too.", "Energies are from the Fermi level, and states are counted down to −12 eV, or −17 for Ti 3d, In 5s and In 5p. A shell may have gaps between its marks, so its centre is a mean and needn't be a level. Weight in a distant band can pull a mark far out, and the centre too.", "Densities of states are of both spins, and are converged to about 5%, except beside narrow peaks and in dips. Those at the Fermi level are averaged over about 0.1 eV, so beside a steep edge they take in its tail.", "The rest of the states lies in shells that aren't named, such as most elements' outer s, or in no orbital, as between the atoms. Most metals' empty p shells aren't projected on, so their neighbours' counts and shares take in part of that weight.", "These states are calculated without spin–orbit coupling, which would split In 5p.", "The remaining notes are on the crystal's structure and ground state.", "r²SCAN can give a metal moments that are too large, or that the real one lacks, and can choose the wrong order."], "values": {"filled_shells": {"Ti 3d": {"electrons_per_atom": 2.9, "centre_eV": -1.93, "lower_mark_eV": -5.1, "upper_mark_eV": -0.1}, "Cu 3d": {"electrons_per_atom": 9.7, "centre_eV": -3.52, "lower_mark_eV": -4.8, "upper_mark_eV": -2.3}, "In 5s": {"electrons_per_atom": 1.2, "centre_eV": -6.82, "lower_mark_eV": -9.0, "upper_mark_eV": -2.3}, "In 5p": {"electrons_per_atom": 3.0, "centre_eV": -3.56, "lower_mark_eV": -6.8, "upper_mark_eV": -0.8}}, "states_at_the_fermi_level_per_eV_per_atom": 0.54, "mean_states_per_eV_per_atom_in_ranges_from_the_fermi_level": {"−1.5 to 0 eV": 0.49, "−0.3 to 0 eV": 0.44, "0 to 0.3 eV": 0.61, "0 to 1.5 eV": 0.8}, "shares_at_the_fermi_level_percent": {"Ti 3d": 66, "Cu 3d": 12, "In 5p": 6, "In 5s": 1, "the rest": 14}, "states_at_the_fermi_level_per_eV_per_atom_of_its_element": {"Ti 3d": 2.17, "Cu 3d": 0.1, "In 5s": 0.017, "In 5p": 0.2}}, "structure": {"cell": {"a": 6.923}, "sites": [["Ti", "4a", 0, 0, 0], ["Cu", "16e", 0.6254, 0.6254, 0.6254], ["In", "4c", 0.25, 0.25, 0.25]], "relaxed_in": "r²SCAN", "starting_structure": "a calculated one from the Alexandria database"}, "ground_state": {"method": "r²SCAN", "program": "our DFT code", "energy_above_hull_meV_per_atom": 20, "magnetic_order": "antiferromagnetic"}, "notes_on_the_results": {"notes": ["Within 1.5 eV of the Fermi level the density of states, per eV and atom and averaged over about 0.1 eV, is highest (1.08) at +0.40 eV. Within 1.5 eV of the Fermi level it is lowest (0.15) at −0.45 eV."]}, "run_times": {"this_property": ["Our DFT code, r²SCAN single point with density of states (24 atoms, 6×6×6 k-mesh, 11×11×11 k-mesh for the density of states, spin-polarised): 3.3 min on 16 vCPUs (AMD EPYC)."]}}